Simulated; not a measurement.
{"formula": "Ag4Te3", "space_group": "Fd-3m", "property": "optical response and colour of a metal", "method": {"name": "r²SCAN+rVV10", "program": "dft", "known_error": "In our tests on 21 metals, its reflectance near 633 nm missed the measured one by 4 percentage points in the median, but by 19 to 28 in copper, TiN and AuAl₂, and in an earlier test by 38 in VN."}, "notes": ["The spectrum is that of independent particles, without local fields or spin–orbit coupling. The free electrons' damping isn't calculated, but taken as 0.1 eV. The transitions between bands are smeared by 0.1 eV, and their lifetimes, which would smooth peaks and dips, are left out.", "A reflectance is a flat surface's at normal incidence, and the colour is that of its mirror reflection in daylight. They and ε are means over polarisations. The film is free-standing and has that mean ε, and the sunlight is AM1.5G. The sphere is far smaller than the wavelength, and a value for a range is a mean over photon energy. The dip is the lowest clear local minimum from 390 to 750 nm, and its place is only rough.", "r²SCAN+rVV10 puts the filled d bands of Ag too high, so any transitions from them begin too low, in a true metal by some tenths of an eV.", "The lowest plasmon is taken as the first energy at which ε₁ rises through zero with an ε₂ under 2, or under 5 if that zero is sharp. The strongest peak of energy loss can lie far higher."], "values": {"unscreened_plasma_energy_of_free_electrons_eV": 1.92, "lowest_plasmon_eV": 1.97, "interband_onset_eV": null, "width_of_clear_window_above_plasmon_eV": 0.48, "reflectance_percent": {"450 nm": 25, "550 nm": 10, "633 nm": 27, "650 nm": 59}, "permittivity_at_633_nm": {"ε1": -0.24, "ε2": 0.69}, "dip_in_reflectance": {"wavelength_nm": 600, "reflectance_percent": 3}, "interband_ε2": {"0.5 eV": 43, "0.75 eV": 45, "1 eV": 29, "1.25 eV": 12, "1.5 eV": 13, "2 eV": 0.66, "3 eV": 4.9, "5 eV": 8.3}, "plasmonic_quality_−ε1/ε2_at_633_nm": 0.35, "colour_CIELAB": {"L*": 41, "a*": 19, "b*": -27, "C*": 33}, "sunlight_absorbed_by_an_opaque_piece_percent": 54, "daylight_through_a_10_nm_film_percent": 89, "absorption_of_a_small_sphere_in_water_um2_per_um3": {"400 to 700 nm": 16, "700 to 1350 nm": 12}, "mean_interband_ε2_from_800_to_2500_nm": 28}, "structure": {"origin_choice": 2, "cell": {"a": 11.627}, "sites": [["Ag", "32e", 0.2579, 0.2579, 0.2579], ["Te", "8a", 0.125, 0.125, 0.125], ["Te", "16d", 0.5, 0.5, 0.5]], "relaxed_in": "r²SCAN+rVV10", "starting_structure": "a calculated one from the Alexandria database"}, "ground_state": {"method": "r²SCAN+rVV10", "program": "dft", "energy_above_hull_meV_per_atom": 133, "magnetic_order": "none"}, "notes_on_the_results": {"notes": ["The mean ε₁ first rises through zero at 0.25 eV, but with an ε₂ of 26 that is too damped to count as a plasmon. The lowest zero that is sharp, or has little loss, is the plasmon at 1.97 eV.", "Up to 8 eV, the mean ε₂ of the transitions between bands has local peaks of 50 at 0.6 eV and 13 at 4.3 eV. It is already over 1 at 0.3 eV, the lowest energy that is looked at, so no onset is given. But it falls under 1 higher up. Counting only energies below 5 eV, it stays there longest from 1.84 eV, and that stretch ends at 2.45 eV. It stays under 1 from the plasmon up to 2.45 eV, which is a clear window of 0.48 eV.", "Between 0.5 and 5 eV, a small sphere of it in water absorbs with its most prominent peak at 1.83 eV, where its cross-section for each volume is 164 μm² per μm³ and ε is −3.3 + 1.1i. The sphere's plasmon needs ε₁ near −3.5 and a small ε₂."]}, "run_times": {"this_property": ["r²SCAN+rVV10 single point with independent-particle optics (14 atoms, 6×6×6 k-mesh, 233 bands, k·p interpolation between the k-points): 79 s on 4 vCPUs (Intel Xeon)."]}}